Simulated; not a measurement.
{"formula": "La3Ga4Ge4", "space_group": "Immm", "property": "relaxed structure and formation energy", "method": {"name": "r²SCAN", "program": "dft", "known_error": "On alloys and other crystals with few anions or none in our tests, it missed measured formation enthalpies by 0.05 eV per atom and volumes by 1.5% on average. Its competing phases and elements may have used any of our builds. Put on one zero, their energies agreed within 0.13 meV per atom in nine of ten, but about one magnetic run in fifty ended in another state."}, "notes": ["A learned potential took the relaxation's first steps, and DFT finished it. No distortion of lower symmetry was looked for, except any that an order of spins or orbitals brings, so the crystal may be unstable against one.", "The hull is built from a list of measured and predicted phases of these elements, in the same method. Most of those were relaxed by a learned potential and then loosely by DFT, which in a few left the potential's cell as it was.", "The states at the Fermi level are averaged over about 0.1 eV.", "A label such as La1 counts that element's sites, in the structure's order.", "The formation energy is relative to double hcp La, α-Ga and diamond Ge."], "values": {"formation_energy_eV_per_atom": -0.599, "energy_above_hull_meV_per_atom": 111, "cohesive_energy_eV_per_atom": 4.11, "band_gap_eV": 0.0, "states_at_fermi_level_per_eV_per_atom": 0.44, "unenhanced_sommerfeld_coefficient_mJ_per_K2_per_mol_of_atoms": 1.03, "density_g_per_cm3": 6.58, "volume_Å3_per_atom": 22.62, "magnetic_order": "none", "dimensions_of_bonding": 3, "is_polar": false, "nearest_neighbours_Å": {"Ga–Ge": 2.46, "La–Ga": 3.31, "La–Ge": 3.31}, "neighbours": {"La1": "8 Ge at 3.31 Å and 4 Ga at 3.40 Å", "La2": "8 Ga (4 at 3.31, 2 at 3.47 and 2 at 3.66 Å) and 6 Ge (4 at 3.32 and 2 at 3.39 Å)", "Ga1": "4 Ge (2 at 2.65 and 2 at 2.68 Å), 4 Ga at 3.06 Å and 4 La (2 at 3.47 and 2 at 3.66 Å)", "Ga2": "3 Ge (2 at 2.46 and 1 at 2.54 Å) and 6 La (4 at 3.31 and 2 at 3.40 Å)", "Ge1": "2 Ga at 2.46 Å, 1 Ge at 2.54 Å and 6 La (4 at 3.31 and 2 at 3.39 Å)", "Ge2": "5 Ga (1 at 2.54, 2 at 2.65 and 2 at 2.68 Å) and 4 La at 3.32 Å"}, "lowest_mixture_of_other_formulas": [{"formula": "LaGaGe", "space_group": "P3m1", "share_of_atoms": 0.682, "formation_energy_eV_per_atom": -0.86, "structure_is_from": "Alexandria"}, {"formula": "LaGa3", "space_group": "C2/m", "share_of_atoms": 0.182, "formation_energy_eV_per_atom": -0.682, "structure_is_by_analogy": true}, {"formula": "Ge", "share_of_atoms": 0.136}], "energy_above_that_mixture_meV_per_atom": 111}, "structure": {"cell": {"a": 4.186, "b": 4.469, "c": 26.609}, "sites": [["La", "2a", 0, 0, 0], ["La", "4j", 0.5, 0, 0.1434], ["Ga", "4i", 0, 0, 0.2475], ["Ga", "4j", 0.5, 0, 0.4036], ["Ge", "4i", 0, 0, 0.4523], ["Ge", "4j", 0.5, 0, 0.3083]], "relaxed_in": "r²SCAN", "before_relaxation": {"source": "a calculated one from the Alexandria database", "space_group": "Immm", "cell": {"a": 4.225, "b": 4.372, "c": 27.277}, "sites": [["La", "2a", 0, 0, 0], ["La", "4j", 0.5, 0, 0.1441], ["Ga", "4i", 0, 0, 0.2482], ["Ga", "4j", 0.5, 0, 0.4054], ["Ge", "4i", 0, 0, 0.4533], ["Ge", "4j", 0.5, 0, 0.3119]]}}, "notes_on_the_results": {"notes": ["Another structure of this formula, one from Alexandria in space group P2/m, lies 100 meV per atom below the crystal. That structure has a formation energy of −0.700 eV per atom and 23.5 Å³ per atom, and is listed with 11 atoms in its primitive cell. On its own mesh of k-points, that structure's gap is zero in r²SCAN.", "No lower state came from starting with parallel or opposed spins."]}, "run_times": {"relaxation_and_ground_state": ["The learned potential PET-MAD, first guess at the structure, which DFT may not use (11 atoms): 12 s on 4 vCPUs (Intel Xeon).", "r²SCAN single point, 6 runs (11 atoms): from 14 s (144 k-points, light settings) to 29 s (144 k-points, spin-polarised, light settings) on 4 vCPUs (Intel Xeon), summing to 2.1 min.", "r²SCAN single point, 5 runs: from 10 s (11 atoms, 392 k-points) to 25 s (22 atoms, 72 k-points, spin-polarised, light settings) on 16 vCPUs (Intel Xeon), summing to 89 s.", "r²SCAN relaxation, 2 runs (11 atoms): 25 s (144 k-points, 11 steps) and 28 s (392 k-points, 6 steps) on 16 vCPUs (Intel Xeon).", "r²SCAN single point with band energies (11 atoms, 200 k-points, bands at 171 k-points): 14 s on 16 vCPUs (Intel Xeon).", "Together these used 51 vCPU-minutes."]}}